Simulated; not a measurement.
{"material": "amorphous Ge₃₃Se₆₁Te₆", "family": "infrared chalcogenide glasses", "design": {"base": "Se", "second": "Te", "second_percent": 6, "third": "Ge", "third_percent": 33, "fourth": null, "fourth_percent": 0}, "nominal_atomic_percent": {"Ge": 33.0, "Se": 61.0, "Te": 6.0}, "method": "One cell of this glass, which learned potentials quenched from the melt and DFT then relaxed. One cell's values scatter about the glass's. The melts were cooled under a load, which was chosen to bring six trial glasses near their measured densities. So fast a quench leaves more disorder than a real glass has, and the composition may really crystallise or unmix. VASP then calculated the cells in r²SCAN+rVV10 at one k-point, without spin. A cell counts as relaxed if no force is over 0.15 eV/Å. A learned potential proposes how the ions follow a strain or a field, and directions in which it slides are pinned. That can leave one cell's modulus a fifth too high. The moduli are Voigt's averages, an upper bound. Neighbours are counted within 0.4 Å of the sum of their covalent radii but not across four-membered rings, and their means are over the atoms. The mean bond length averages each kind of bond's median. The formation energy is from the elements' crystals and molecules, whose runs had their own cutoff and k-meshes, with no correction. The electrons' responses are plain r²SCAN's. The spectrum is of independent electrons on a finer mesh, with the empty bands raised by HSE06's shift. Tauc's line is fitted where α is 100,000 to 400,000 per cm. The index is at 1550 nm, from that spectrum alone. The index leaves out the defects' absorption, below the Tauc gap or under 0.25 eV in r²SCAN. A nearly gapless cell's index can be a fifth from the others'.", "check_against_measurements": {"summary": "Against measurements on chalcogenide films and glasses, this method's mean error, and its root-mean-square error in a change, were: density 3% low and 4% (32 cases, and 1 with no value); Young's modulus 14% low and 20% (32 cases); index 7% high and 11% (18 cases); dielectric constant κ 4% high and 24% (8 cases, and 2 with no value); Tauc gap 22% low and 29% (27 cases). Over amorphous materials of all sorts, they were 1% high and 2% for 50 bond lengths, and 1% high and 13% for 53 coordination numbers. Between like materials the Tauc gap did no better than predicting no change. There were too few cases to judge dielectric constant κ. No formation energy or thermal conductivity was compared.", "properties": {"density": {"bar": "met", "least_change_taken_as_resolved": "10%"}, "Young's modulus": {"bar": "missed, with an error in a change of 20%, against a bar of 13% and 44% for predicting no change", "least_change_taken_as_resolved": "22%"}, "refractive index": {"bar": "missed, with an error in a change of 11%, against a bar of 3.5% and 22% for predicting no change", "least_change_taken_as_resolved": "13%"}, "mean bond length": {"bar": "missed, with an error in a change of 2.7% among films, against a bar of 2% and 22% for predicting no change", "least_change_taken_as_resolved": "4%"}, "mean coordination number": {"bar": "missed, with an error in a change of 13% (15% among films), against a bar of 10% and 69% for predicting no change", "least_change_taken_as_resolved": "17%"}}, "failed": {"Tauc gap, between like materials": "an error in a change of 29%, against a bar of 9% and 24% for predicting no change"}}, "atoms_in_the_cell": {"Ge": 33, "Se": 61, "Te": 6}, "density_g_per_cm3": 4.294, "youngs_modulus_gpa": 13.431, "mean_coordination": 2.66, "mean_bond_length_angstrom": 2.405, "formation_energy_ev_per_atom": -0.171, "static_dielectric_constant": 8.895, "refractive_index": 2.589, "tauc_gap_ev": 1.3, "bulk_modulus_gpa": 12.434, "shear_modulus_gpa": 5.088, "electronic_dielectric_constant": 6.487, "hse06_gap_between_levels_at_gamma_ev": 1.504, "failures": [], "structure_from_the_learned_potential": {"cubic_cell_side_angstrom": 14.502, "positions_angstrom": {"Ge": [[5.156, 1.066, 7.171], [12.764, 7.614, 10.39], [7.443, 1.383, 9.996], [11.42, 13.342, 5.394], [5.266, 3.056, 4.313], [0.034, 2.144, 0.66], [13.69, 13.005, 3.263], [7.673, 4.711, 2.249], [9.828, 8.121, 5.332], [10.127, 2.474, 10.481], [5.756, 8.606, 12.736], [8.488, 11.196, 12.582], [3.842, 7.138, 7.125], [9.799, 7.104, 8.21], [13.505, 7.514, 0.201], [9.551, 7.148, 11.683], [11.838, 10.183, 12.889], [7.807, 2.755, 13.336], [14.231, 10.878, 10.253], [4.229, 9.985, 6.005], [3.566, 6.851, 10.586], [2.437, 11.304, 3.154], [5.556, 12.978, 4.443], [14.285, 4.653, 3.432], [2.294, 7.166, 1.747], [1.354, 6.145, 12.606], [0.074, 13.783, 9.338], [5.829, 12.045, 11.591], [11.913, 10.523, 4.01], [3.538, 4.147, 7.249], [7.37, 1.23, 2.23], [1.195, 0.176, 13.027], [12.335, 1.532, 7.58]], "Se": [[1.59, 11.951, 9.275], [6.714, 12.183, 13.775], [3.92, 14.239, 5.653], [2.255, 8.225, 12.313], [2.049, 2.213, 13.931], [3.646, 2.22, 8.622], [4.621, 10.06, 11.257], [12.297, 0.341, 3.776], [8.159, 0.724, 0.042], [2.199, 11.088, 5.509], [4.03, 9.201, 8.229], [12.4, 2.395, 9.815], [4.213, 7.91, 4.892], [7.665, 13.775, 3.596], [3.074, 3.321, 5.074], [6.767, 2.314, 5.996], [8.199, 8.854, 13.104], [12.583, 12.507, 9.701], [6.366, 14.208, 8.688], [10.56, 12.142, 13.197], [10.04, 9.326, 7.36], [5.559, 6.41, 12.091], [9.915, 11.633, 4.673], [1.457, 5.381, 0.368], [14.464, 0.503, 7.263], [5.063, 1.761, 2.348], [10.548, 14.438, 7.275], [4.203, 13.698, 11.24], [11.775, 5.977, 9.032], [1.408, 13.454, 2.735], [13.454, 4.697, 5.709], [13.325, 6.283, 12.395], [9.793, 3.806, 12.439], [13.701, 0.039, 14.354], [6.687, 4.417, 0.078], [9.311, 0.298, 10.97], [12.627, 11.375, 1.92], [11.716, 3.119, 5.891], [7.855, 11.734, 10.359], [6.291, 11.205, 5.879], [8.619, 3.031, 8.729], [5.45, 5.481, 7.635], [8.053, 7.004, 9.764], [1.396, 6.374, 3.83], [14.15, 10.609, 12.666], [6.003, 5.24, 3.839], [0.851, 0.97, 10.814], [4.613, 12.009, 2.485], [6.119, 2.442, 11.659], [12.004, 8.201, 4.25], [14.392, 8.774, 9.166], [5.037, 9.423, 0.344], [11.012, 9.243, 10.792], [12.57, 3.356, 0.077], [11.323, 8.71, 0.135], [13.411, 11.836, 5.498], [9.396, 5.955, 6.17], [2.338, 4.701, 11.124], [8.9, 2.873, 3.083], [1.882, 5.843, 7.529], [0.56, 2.432, 2.956]], "Te": [[12.305, 5.315, 1.692], [2.75, 12.616, 13.125], [4.904, 7.222, 1.533], [8.887, 6.978, 1.825], [7.933, 8.76, 3.663], [1.268, 9.587, 1.5]]}}, "structure_relaxed_by_dft": {"cubic_cell_side_angstrom": 14.559, "positions_angstrom": {"Ge": [[5.282, 1.133, 7.24], [12.783, 7.668, 10.168], [7.517, 1.464, 10.121], [11.476, 13.521, 5.5], [5.386, 3.161, 4.401], [0.018, 1.927, 0.767], [13.907, 13.222, 3.479], [7.729, 4.759, 2.287], [9.742, 8.335, 5.232], [10.208, 2.572, 10.656], [5.821, 8.65, 12.87], [8.551, 11.26, 12.704], [3.961, 7.235, 7.057], [9.682, 7.28, 8.116], [13.132, 6.936, 0.193], [9.518, 7.2, 11.645], [11.922, 10.148, 12.846], [7.84, 2.812, 13.472], [14.204, 10.977, 10.121], [4.27, 10.097, 5.958], [3.722, 6.839, 10.592], [2.455, 11.3, 2.925], [5.63, 13.078, 4.416], [14.506, 4.368, 3.63], [1.881, 6.919, 1.447], [1.282, 6.096, 12.468], [0.066, 13.914, 9.349], [5.845, 12.074, 11.726], [12.028, 10.695, 4.105], [3.628, 4.209, 7.324], [7.391, 1.273, 2.286], [1.189, 0.049, 13.063], [12.351, 1.624, 7.714]], "Se": [[1.537, 12.048, 9.185], [6.736, 12.144, 13.943], [4.055, 14.229, 5.859], [2.294, 8.147, 12.263], [2.002, 2.072, 13.997], [3.788, 2.302, 8.727], [4.708, 10.057, 11.316], [12.418, 0.475, 3.938], [8.105, 0.733, 0.073], [2.386, 11.34, 5.427], [4.179, 9.273, 8.206], [12.47, 2.454, 9.971], [4.228, 7.998, 4.826], [7.77, 13.948, 3.697], [3.181, 3.293, 5.183], [6.9, 2.402, 6.077], [8.262, 8.915, 13.214], [12.598, 12.699, 9.715], [6.498, 14.35, 8.785], [10.671, 12.151, 13.206], [9.908, 9.512, 7.289], [5.694, 6.448, 12.194], [10.006, 11.827, 4.666], [1.14, 5.101, 0.115], [14.5, 0.66, 7.334], [5.1, 1.845, 2.455], [10.546, 0.05, 7.366], [4.205, 13.698, 11.269], [11.643, 6.084, 8.855], [1.544, 13.676, 3.024], [13.87, 4.518, 5.975], [13.368, 6.316, 12.087], [9.853, 3.883, 12.633], [13.77, 14.409, 14.403], [6.692, 4.478, 0.144], [9.383, 0.392, 11.138], [12.906, 11.559, 2.093], [11.851, 3.314, 6.105], [7.885, 11.87, 10.504], [6.399, 11.207, 5.723], [8.71, 3.145, 8.893], [5.559, 5.544, 7.59], [7.979, 7.175, 9.723], [1.498, 6.169, 3.712], [14.228, 10.539, 12.497], [6.112, 5.355, 3.905], [0.896, 0.962, 10.884], [4.654, 12.356, 2.429], [6.17, 2.522, 11.774], [11.949, 8.363, 4.204], [14.268, 8.958, 8.869], [5.047, 9.365, 0.469], [11.027, 9.266, 10.752], [12.522, 3.096, 0.44], [11.351, 8.779, 0.058], [13.452, 12.018, 5.678], [9.269, 6.159, 6.046], [2.499, 4.663, 11.125], [8.968, 2.901, 3.079], [1.997, 5.937, 7.563], [0.813, 2.225, 2.998]], "Te": [[12.243, 4.72, 2.397], [2.695, 12.513, 13.037], [4.485, 7.14, 1.457], [9.161, 6.914, 1.928], [7.942, 8.886, 3.405], [0.276, 8.839, 1.012]]}}, "run_times": ["melt and quench on a learned NEP in LAMMPS, and an anneal on PET-MAD-S 1.6, 6 runs (100 atoms): 751 to 800 s each on 4 vCPUs (Intel Xeon).", "r²SCAN+rVV10 relaxation in VASP, 6 runs (100 atoms): 606 to 2,654 s each on 16 vCPUs (AMD EPYC).", "r²SCAN response to a field in VASP, 4 runs (100 atoms): 1,978 to 3,000 s each on 16 vCPUs (AMD EPYC).", "r²SCAN+rVV10 force constants in VASP, 4 runs (100 atoms): 586 to 757 s each on 16 vCPUs (AMD EPYC, Intel Xeon).", "r²SCAN+rVV10 elastic constants in VASP, 5 runs (100 atoms): 675 to 1,678 s each on 16 vCPUs (AMD EPYC, Intel Xeon).", "HSE06 levels in VASP, 4 runs (100 atoms): 151 to 263 s each on 16 vCPUs (AMD EPYC, Intel Xeon).", "r²SCAN optical spectrum in VASP, 4 runs (100 atoms): 416 to 832 s each on 16 vCPUs (AMD EPYC).", "r²SCAN+rVV10 elastic constants in VASP, with no result: 1,046 s on 16 vCPUs (Intel Xeon)."]}